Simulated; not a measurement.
{"material": "amorphous B₃₇Si₃₅Al₂₈ oxide", "family": "silicate glasses and oxynitrides", "design": {"base": "Al", "second": "B", "second_percent": 37, "third": "Si", "third_percent": 35, "fourth": null, "fourth_percent": 0, "nitrogen": 0}, "nominal_atomic_percent": {"Al": 10.47, "B": 13.83, "O": 62.62, "Si": 13.08}, "method": "The learned potential PET-MAD-S 1.6 cooled 6 melts of about 99 atoms (starting temperature 4000 to 4400 K) at 110 to 120 K/ps, with its pressure corrected to DFT's, to 45% of their starting temperature, and then to 300 K in a few ps. r²SCAN+rVV10 then relaxed each glass's atoms and volume at 0 K. Springs kept the hot anions from pairing. So fast a quench leaves more disorder than a real glass has, and the composition may really crystallise or unmix. VASP then calculated the cells in r²SCAN+rVV10 at one k-point, without spin. A cell counts as relaxed if no force is over 0.15 eV/Å. A learned potential proposes how the ions follow a strain or a field, and directions in which it slides are pinned. That can leave one cell's modulus a fifth too high. The moduli are Voigt's averages, an upper bound. Neighbours are counted within 1.32 times the cation's usual distance to its three nearest anions, and their means are over the cations. The mean bond length averages each kind of bond's median. The formation energy is from the elements' crystals and molecules, whose runs had their own cutoff and k-meshes, with no correction. The electrons' responses are plain r²SCAN's. The spectrum is of independent electrons on a finer mesh, with the empty bands raised by HSE06's shift. Tauc's line is fitted where α is 30,000 to 200,000 per cm, and no gap is given where it ends well below the cells' lowest transitions. The index is at 633 nm, from ε∞ in a finite field, with that spectrum's dispersion.", "check_against_measurements": {"summary": "Against measurements on dense films and bulk glasses of oxides and oxynitrides, this method's mean error, and its root-mean-square error in a change, were: density 1% low and 5% (45 cases); Young's modulus 18% low and 21% (29 cases); index 1% high and 3% (34 cases); dielectric constant κ 3% low and 37% (76 cases); Tauc gap 13% low and 23% (31 cases, and 1 with no value). Over amorphous materials of all sorts, they were 1% high and 2% for 50 bond lengths, and 1% high and 13% for 53 coordination numbers. No formation energy or thermal conductivity was compared.", "properties": {"density": {"bar": "met", "least_change_taken_as_resolved": "12%"}, "Young's modulus": {"bar": "missed, with an error in a change of 21% (23% among films), against a bar of 11% and 64% for predicting no change", "least_change_taken_as_resolved": "26%"}, "refractive index": {"bar": "missed, with an error in a change of 4.1% among films, against a bar of 3.5% and 19% for predicting no change", "least_change_taken_as_resolved": "7%"}, "dielectric constant κ": {"bar": "missed, with an error in a change of 37% (45% among films), against a bar of 15% and 90% for predicting no change", "least_change_taken_as_resolved": "57%"}, "Tauc gap": {"bar": "missed, with an error in a change of 23%, against a bar of 9% and 39% for predicting no change", "least_change_taken_as_resolved": "26%"}, "mean bond length": {"bar": "missed, with an error in a change of 2.7% among films, against a bar of 2% and 22% for predicting no change", "least_change_taken_as_resolved": "4%"}, "mean coordination number": {"bar": "missed, with an error in a change of 13% (15% among films), against a bar of 10% and 69% for predicting no change", "least_change_taken_as_resolved": "17%"}}}, "density_g_per_cm3": {"mean": 2.249, "standard_error": 0.037, "cells": 6}, "youngs_modulus_gpa": {"mean": 59.467, "standard_error": 2.72, "cells": 6}, "refractive_index": {"mean": 1.496, "standard_error": 0.011, "cells": 4}, "static_dielectric_constant": {"mean": 4.396, "standard_error": 0.152, "cells": 4}, "tauc_gap_ev": {"mean": 7.174, "standard_error": 0.114, "cells": 4}, "mean_coordination": {"mean": 3.716, "standard_error": 0.04, "cells": 6}, "mean_bond_length_angstrom": {"mean": 1.59, "standard_error": 0.008, "cells": 6}, "formation_energy_ev_per_atom": {"mean": -2.849, "standard_error": 0.009, "cells": 6}, "reuss_lower_bound_on_youngs_modulus_gpa": 44.53, "neighbours": {"Al": {"O": {"number": 4.21, "median_distance_angstrom": 1.769}}, "B": {"O": {"number": 3.061, "median_distance_angstrom": 1.369}}, "O": {"Al": {"number": 0.702, "median_distance_angstrom": 1.769}, "B": {"number": 0.675, "median_distance_angstrom": 1.369}, "Si": {"number": 0.841, "median_distance_angstrom": 1.617}}, "Si": {"O": {"number": 4.013, "median_distance_angstrom": 1.617}}}, "spectrum": {"note": "Near and below the gap it includes the defect states that so fast a quench leaves.", "photon_energy_ev": [6.2, 6.7, 7.2, 7.7, 8.2, 8.7, 9.2, 9.7, 10.2], "epsilon_2": [0.001, 0.006, 0.026, 0.087, 0.209, 0.389, 0.682, 1.112, 1.51]}, "notes_on_the_results": {"remarks": ["HSE06's highest filled and lowest empty levels at Γ, which may be a defect's, lie 6.22, 6.38, 5.90, 6.87 eV apart in the cells. It puts the six levels on each side of the gap 1.16 eV further apart, on average, than r²SCAN does.", "Tauc's line is fitted to the cells' mean r²SCAN spectrum of independent electrons, raised by that much, where α is 30,000 to 200,000 cm⁻¹. α first reaches 10,000 cm⁻¹ at 7.40 eV and 100,000 cm⁻¹ at 8.75 eV.", "The cells' own indices are 1.494, 1.527, 1.478, 1.487, and those cells' mean density is 2.230 g/cm³."]}, "run_times": ["melt and quench on the learned potential PET-MAD-S 1.6 (with VASP's single points, to correct its pressure), 5 runs (99 atoms): 6,099 to 6,509 s each on 4 vCPUs (AMD EPYC).", "r²SCAN+rVV10 relaxation in VASP, 6 runs (99 atoms): 337 to 682 s each on 16 vCPUs (AMD EPYC).", "r²SCAN response to a field in VASP, 4 runs (99 atoms): 739 to 1,536 s each on 16 vCPUs (AMD EPYC, Intel Xeon).", "r²SCAN response to a field in VASP (again, by damped steps, as the Born charges had missed their sum rule), 2 runs (99 atoms): 1,937 to 1,941 s each on 16 vCPUs (AMD EPYC).", "r²SCAN+rVV10 force constants in VASP, 4 runs (99 atoms): 357 to 694 s each on 16 vCPUs (AMD EPYC).", "r²SCAN+rVV10 elastic constants in VASP, 6 runs (99 atoms): 830 to 1,402 s each on 16 vCPUs (AMD EPYC).", "HSE06 levels in VASP, 4 runs (99 atoms): 103 to 206 s each on 16 vCPUs (AMD EPYC).", "r²SCAN optical spectrum in VASP, 4 runs (99 atoms): 322 to 597 s each on 16 vCPUs (AMD EPYC, Intel Xeon).", "melt and quench on the learned potential PET-MAD-S 1.6 (99 atoms): 7,493 s on 4 vCPUs (AMD EPYC)."]}